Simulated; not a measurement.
{"film": "amorphous In–Ga–Zn oxide (In:Ga:Zn = 2:1:2)", "defect": "one H in an oxygen vacancy", "method": "Plane-wave PAW DFT in VASP 6.6.1, with the potentials In_d, Ga_d_GW, Zn, O and H, at 450 eV, in a periodic amorphous cell of about 72 metal atoms, made self-consistent at the one k-point (¼, ¼, ¼). Each run begins with a rough one in PBEsol, which in a charged cell gives a BRMIX warning, as it starts from neutral atoms. Every run is a single point at a structure that r²SCAN relaxed in our DFT code, in a cell that a learned potential had quenched. A defect's structure is a minimum from a search about one site. It needn't be the lowest there, nor its charge the stable one. The cell has one defect for about 100 O, and a uniform background cancels any charge. Its O are matched to the perfect film's by the least movement, which also names any vacant site, and a distance from the defect is from the nearest of that site and its H. r²SCAN and LAK are meta-GGAs, and HSE06 is a screened hybrid. A quadrupole coupling, as NMR sees it, is C_Q = eQV_zz/h, where V_zz is the largest principal value in size of the electric field gradient at the nucleus, with the atoms at rest and no spin. η is that tensor's asymmetry, from 0 to 1, and near 1 the sign of C_Q means little. Q is 2.85783 for ²H, −25.58 for ¹⁷O, 772 for ¹¹⁵In, 107 for ⁷¹Ga and 122 for ⁶⁷Zn, in mb (Pyykkö, Mol. Phys. 116, 1328, 2018), the last good to 8%. The cores are frozen, so their polarisation is left out. The atoms described are any H, any hydroxyl's O, the nearest metal to any H on metal and, where electrons are trapped, the nearby metal or pair of metals whose spheres gain most s electrons in r²SCAN. Beside an H, those must also match the metals that hold the electrons in our DFT code. If that leaves no O or no metal, the most changed one is added, which is that within 4 Å whose 1s level the defect moves most, up or down. In, Ga and Zn count as bonded to O within 2.65, 2.35 and 2.5 Å, and to H within 2.45, 2.2 and 2.25, and H to O within 1.3.", "film's_making": "The film is modelled by 7 cubic, periodic and stoichiometric cells of 161 atoms, with no surface and no hydrogen of their own. A learned potential cooled each from a melt, at 10 K/ps from 1,900 to 700 K, at no pressure. 1 more of this film's cells was dropped for beginning to crystallise. r²SCAN relaxed the cells to zero pressure, though a cube keeps a shear stress of about 1 GPa, and aged them: it put a vacancy (neutral, and +2) or a proton at each O, or a hydride beside each metal atom, relaxed, undid that and relaxed again, and kept any form that was over 0.04 eV lower with no O–O or metal–metal bond. A wider search can still find lower ones. A sputtered or ALD film isn't made so, and its structure may differ.", "known_errors": "Against PySCF's r²SCAN with all electrons in 11 small molecules, the gradients at In, Ga and Zn were on average 10 to 12% too small with the usual potentials, and 2 to 4% with semicore ones, which free the next s and p shells. With either they were about 4% too small at O, and 3% too large at H. In four cells of amorphous InGaZnO₄, semicore potentials raised In's by 10%, Ga's by 9% and Zn's by 4%. No value here is corrected for that. In five defects' cells with the usual potentials, a cutoff of 600 eV or four k-points moved an element's in r²SCAN by under 1% on average. No larger cell was tried, and no second code has repeated a film.", "lab_check": "Against seven measured couplings of Zn, Ga and O in crystalline oxides and hydroxides, r²SCAN's median miss was 20%, which misses our bar of 15%, LAK's 20% and HSE06's 18%. r²SCAN's were 20 to 26% too small at three Ga, 43% at the one Zn, and up to 17% too large at three O. With semicore potentials, which we tried afterwards, its median miss was 18%. We found none at In or H, or in a film.", "series": "Quadrupole couplings: single H atoms in oxygen vacancies in amorphous In–Ga–Zn oxide (In:Ga:Zn = 2:1:2)", "cell": {"name": "cell 1, site 81", "atoms_with_no_defect": "In28 Ga14 Zn28 O91", "side_Å": 12.74, "film's_density_g/cm³": 6.03}, "charge": "−1", "hydrogen_is": "H on metal", "metals_about_the_vacant_site_in_the_perfect_film": "InGaZn2", "atoms_within_4_Å_of_the_defect_or_described_below,_by_their_numbers_in_this_cell,_xyz_in_Å": "the vacant site: 0.82 -3.04 0.30; H 160: 0.00 0.00 0.00; Ga 35: 2.23 -2.76 0.68; Zn 48: 0.52 1.29 -0.73; Zn 69: -0.13 -1.45 -0.95; In 3: 0.79 -4.82 -0.27; O 152: -1.25 -1.73 0.68; In 15: 0.11 -0.94 2.33; O 125: 2.01 -1.19 1.65; O 103: 0.87 1.19 2.28; Ga 28: -2.59 -0.17 0.91; O 107: 2.35 1.48 -0.25; O 147: 1.30 -1.06 -2.31; O 113: -0.76 1.60 -2.27; O 82: 2.95 -4.89 -0.69; O 148: -2.83 0.45 -0.86; O 128: 3.54 -2.04 -0.48; O 138: -1.54 -4.90 -0.09; O 88: -0.29 3.05 -0.17; O 89: 3.65 -3.44 1.81; O 96: -1.59 -1.88 -2.12; Zn 43: -2.05 2.39 -0.90; O 156: -2.47 1.78 1.27; Zn 67: -1.94 0.02 -2.68; Ga 33: 2.69 1.17 1.60; O 87: -1.90 -0.29 2.79; O 126: -0.43 -2.67 3.51; In 1: -0.72 2.88 1.83; O 98: 0.75 -5.55 -2.29; In 22: -2.82 -3.19 0.21; Ga 31: 3.13 -1.51 -2.15; O 85: 0.48 5.96 0.55; O 77: 2.05 -5.83 2.71", "about_this_form": ["Its H is bonded as at charge +1, and metals nearby trap the two further electrons. Except in Ga-rich films with no In, such forms nearly always lie over their site's form at +1 in HSE06, even with the Fermi level at the conduction edge."], "nuclei": [{"nucleus": "²H of atom 160", "is": "an H on metal", "neighbours_(and_how_many_O_each_metal_has)": "Zn at 1.57 Å (3 O), Zn at 1.74 Å (3 O); nearest O at 2.23 and 2.72 Å", "C_Q_MHz": {"r²SCAN": 0.066, "LAK": 0.068, "HSE06": 0.067}, "η": {"r²SCAN": 0.58, "LAK": 0.58, "HSE06": 0.6}}, {"nucleus": "¹⁷O of atom 128", "is": "the most changed O within 4 Å", "neighbours_(and_how_many_O_each_metal_has)": "Ga at 1.80 Å (4 O), Ga at 1.89 Å (3 O), Zn at 1.95 Å (5 O)", "from_the_defect_Å": 3.0, "in_the_perfect_film": "Ga at 1.81 Å (4 O), Ga at 1.85 Å (4 O), Zn at 1.95 Å (4 O)", "moved_from_there_Å": 0.23, "in_the_perfect_film_in_r²SCAN": {"C_Q_MHz": 5.17, "η": 0.29}, "C_Q_MHz": {"r²SCAN": 4.92, "LAK": 4.65, "HSE06": 5.05}, "η": {"r²SCAN": 0.43, "LAK": 0.42, "HSE06": 0.47}}, {"nucleus": "⁶⁷Zn of atom 48", "is": "the nearest metal to an H on metal", "neighbours": "O at 1.90, 2.01 and 2.03 Å; H at 1.57 Å; nearest metal Zn at 2.79 Å", "from_the_defect_Å": 1.57, "in_the_perfect_film": "O at 1.92, 1.98, 2.04 and 2.05 Å; nearest metal Zn at 2.88 Å", "moved_from_there_Å": 0.21, "in_the_perfect_film_in_r²SCAN": {"C_Q_MHz": 19.4, "η": 0.55}, "C_Q_MHz": {"r²SCAN": 29.4, "LAK": 30.0, "HSE06": 30.0}, "η": {"r²SCAN": 0.15, "LAK": 0.14, "HSE06": 0.15}}, {"nucleus": "¹¹⁵In of atom 3", "is": "a metal with a share of the trapped electrons", "neighbours": "O at 2.14, 2.15, 2.20 and 2.34 Å; nearest metal Ga at 2.69 Å", "from_the_defect_Å": 1.87, "in_the_perfect_film": "O at 2.10, 2.10, 2.10, 2.12 and 2.25 Å; nearest metal Zn at 3.00 Å", "moved_from_there_Å": 0.25, "s_electrons_gained_in_r²SCAN": 0.1, "in_the_perfect_film_in_r²SCAN": {"C_Q_MHz": 191, "η": 0.64}, "C_Q_MHz": {"r²SCAN": -257, "LAK": -266, "HSE06": -276}, "η": {"r²SCAN": 0.69, "LAK": 0.65, "HSE06": 0.68}}, {"nucleus": "⁷¹Ga of atom 35", "is": "a metal with a share of the trapped electrons", "neighbours": "O at 1.86, 1.89 and 1.94 Å; nearest metal In at 2.69 Å", "from_the_defect_Å": 1.48, "in_the_perfect_film": "O at 1.82, 1.85, 1.88 and 1.88 Å; nearest metal Zn at 2.79 Å", "moved_from_there_Å": 0.38, "s_electrons_gained_in_r²SCAN": 0.08, "in_the_perfect_film_in_r²SCAN": {"C_Q_MHz": -17.3, "η": 0.39}, "C_Q_MHz": {"r²SCAN": -15.3, "LAK": -16.8, "HSE06": -16.1}, "η": {"r²SCAN": 0.91, "LAK": 0.83, "HSE06": 0.91}}], "other_atoms_within_4_Å": {"columns": "the atom (and its neighbours), its distance from the defect in Å, C_Q in MHz in the perfect film in r²SCAN, the same here in r²SCAN, LAK and HSE06, and η here in r²SCAN", "rows": ["Zn 69 (3 O and 1 H, was 4 O) 1.74 -10.0 34.6 35.2 35.1 0.12", "O 152 (In2GaZn, was InGaZn2) 2.23 -2.09 2.41 2.30 2.58 0.56", "In 15 (5 O) 2.52 352 -331 -329 -350 0.93", "O 125 (In2Ga, was In2Ga2) 2.58 4.16 4.39 4.03 4.63 0.06", "O 103 (In2Ga2) 2.72 1.82 -2.72 -2.66 -2.76 0.85", "Ga 28 (5 O) 2.75 13.6 23.5 23.6 24.2 0.48", "O 107 (Ga2Zn) 2.79 5.41 4.99 4.66 5.17 0.45", "O 147 (Ga2Zn) 2.86 4.53 5.35 4.95 5.53 0.36", "O 113 (GaZn3) 2.88 2.64 -2.78 -2.61 -2.91 0.81", "O 82 (In2Zn2, was In2Zn) 2.98 -3.00 -2.54 -2.28 -2.74 0.15", "O 148 (GaZn3) 2.99 -2.51 -3.89 -3.74 -4.02 0.68", "O 138 (In2Zn2) 3.03 -2.80 -2.41 -2.23 -2.60 0.53", "O 88 (InZn3) 3.07 1.57 -1.54 -1.41 -1.66 0.67", "O 89 (In2GaZn) 3.23 2.96 3.17 2.96 3.36 0.77", "O 96 (InZn2, was In2Zn) 3.25 3.12 -2.34 -2.10 -2.58 0.72", "Zn 43 (5 O, was 4 O) 3.27 28.5 18.5 18.9 19.0 0.96", "O 156 (In2GaZn, was In3Ga) 3.30 3.15 3.80 3.65 3.93 0.44", "Zn 67 (5 O, was 4 O) 3.31 32.7 -5.8 -5.9 -5.8 0.96", "Ga 33 (4 O, was 5 O) 3.35 -15.6 -20.4 -20.8 -21.1 0.43", "O 87 (In2GaZn) 3.39 -1.79 -1.59 -1.47 -1.75 0.83", "O 126 (In3Zn) 3.47 -2.91 -2.06 -1.91 -2.19 0.31", "In 1 (6 O) 3.49 176 244 242 257 0.68", "O 98 (InGaZn) 3.60 4.61 4.78 4.45 4.99 0.85", "In 22 (5 O) 3.65 183 258 254 272 0.26", "Ga 31 (4 O) 3.69 12.5 12.5 12.5 12.8 0.84", "O 85 (In2Zn2) 3.76 -1.60 -1.92 -1.77 -2.05 0.25", "O 77 (In3) 3.89 4.26 4.81 4.40 5.10 0.79"]}, "run_times": ["r²SCAN ground state, with core levels and field gradients, in VASP, 2 runs (161 atoms): 555 to 606 s each on 16 vCPUs (Intel Xeon).", "LAK ground state, with core levels and field gradients, in VASP (161 atoms): 570 s on 16 vCPUs (Intel Xeon).", "HSE06 ground state, with core levels and field gradients, in VASP (161 atoms): 2,916 s on 16 vCPUs (Intel Xeon)."]}